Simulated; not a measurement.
{"formula": "SrCa2P2", "space_group": "P-3m1", "property": "phonon spectrum", "method": {"name": "harmonic phonons by finite displacements in r²SCAN+rVV10", "program": "The DFT code for the forces and phonopy 4.13 for the interpolation, with our own scripts for the force constants and sums", "known_error": "In our tests of r²SCAN on insulators without moments, the highest optical frequency at Γ, without any longitudinal shift, was typically 1.3% from the measured one (91 crystals) and the entropy at 298 K 1.2% (62), with nine in ten within about 6 and 4%, but one soft polar mode was 30% too low."}, "notes": ["The force constants are from frozen waves at 8 distinct wavevectors, on a superlattice that is at least 14 Å across.", "The LO–TO splitting is from Born charges and ε∞ found by perturbation theory with r²SCAN.", "The optical frequencies at Γ are without the shift of the longitudinal modes.", "The sums over the modes are given whether or not the crystal survives to each temperature, and leave out anharmonicity and thermal expansion.", "An instability between the calculated wavevectors could be missed, as could a weak one to a uniform strain.", "The Debye temperature is that of a Debye spectrum with the same mean frequency, and can lie far from the usual one, which rests on the sound waves.", "The dispersion's lines are in the reciprocal axes of the conventional cell, and run from Γ up to the wave that doubles the primitive cell. A point with * is interpolated, which is least sure for the lowest branches, and can make a real mode imaginary. At ζ = 0 the longitudinal modes have their shift for that direction.", "The remaining notes are on the crystal's structure and ground state.", "The gap in r²SCAN+rVV10 is typically 20 to 30% too narrow, by our tests."], "structure": {"cell": {"a": 4.689, "c": 7.435}, "sites": [["Sr", "1a", 0, 0, 0], ["Ca", "2d", "1/3", "2/3", 0.3532], ["P", "2d", "1/3", "2/3", 0.7555]], "relaxed_in": "r²SCAN+rVV10", "starting_structure": "a calculated one from the Alexandria database"}, "values": {"has_imaginary_modes": false, "highest_frequency_cm-1": 341, "optical_frequencies_at_gamma_cm-1": [111, 111, 136, 136, 158, 188, 202, 236, 267, 267, 270, 270], "highest_longitudinal_frequency_at_gamma_cm-1": 341, "frequencies_at_zone_boundary_cm-1": {"A": [68, 68, 85, 85, 94, 106, 139, 139, 198, 243, 265, 265, 271, 271, 287], "L": [74, 81, 99, 105, 136, 151, 158, 164, 182, 233, 261, 262, 265, 270, 276], "M": [89, 90, 94, 99, 139, 159, 170, 174, 180, 217, 242, 259, 267, 275, 281]}, "dispersion_cm-1": {"(ζ, 0, 0)": {"ζ = 0": [0, 0, 0, 111, 123, 136, 136, 158, 188, 202, 236, 267, 270, 270, 341], "ζ = 1/8*": [30, 37, 56, 109, 122, 140, 142, 156, 188, 204, 232, 266, 270, 271, 336], "ζ = 1/4": [56, 70, 93, 107, 126, 142, 148, 162, 186, 217, 223, 263, 269, 270, 324], "ζ = 3/8*": [76, 91, 93, 102, 134, 156, 162, 169, 183, 214, 240, 260, 262, 268, 304], "ζ = 1/2": [89, 90, 94, 99, 139, 159, 170, 174, 180, 217, 242, 259, 267, 275, 281]}, "(ζ, ζ, 0)": {"ζ = 0": [0, 0, 0, 111, 123, 136, 136, 158, 188, 202, 236, 267, 270, 270, 341], "ζ = 1/6*": [60, 85, 94, 105, 136, 138, 159, 162, 185, 219, 222, 262, 268, 269, 318], "ζ = 1/4": [77, 91, 91, 123, 142, 163, 168, 175, 182, 213, 240, 255, 262, 271, 293], "ζ = 1/3*": [82, 88, 88, 137, 158, 158, 168, 168, 194, 226, 226, 259, 269, 269, 275], "ζ = 1/2": [89, 90, 94, 99, 139, 159, 170, 174, 180, 217, 242, 259, 267, 275, 281]}, "(0, 0, ζ)": {"ζ = 0": [0, 0, 0, 111, 111, 136, 136, 171, 188, 236, 267, 267, 270, 270, 287], "ζ = 1/8*": [21, 21, 25, 109, 109, 137, 137, 163, 192, 237, 266, 266, 270, 270, 287], "ζ = 1/4*": [40, 40, 50, 102, 102, 138, 138, 145, 196, 240, 266, 266, 271, 271, 287], "ζ = 3/8*": [58, 58, 74, 92, 92, 124, 139, 139, 198, 242, 265, 265, 271, 271, 287], "ζ = 1/2": [68, 68, 85, 85, 94, 106, 139, 139, 198, 243, 265, 265, 271, 271, 287]}}, "density_of_states": {"bin_width_cm-1": 20, "percent_of_modes": [0, 1, 2, 5, 13, 6, 8, 9, 11, 6, 5, 5, 5, 18, 4, 2, 1]}, "mean_frequency_cm-1": 180, "mean_frequency_by_element_cm-1": {"Sr": 101, "Ca": 184, "P": 214}, "debye_temperature_of_the_mean_frequency_K": 344, "widest_gap_cm-1": 0, "zero_point_energy_meV_per_atom": 33.4, "vibrational_free_energy_meV_per_atom": {"50 K": 33, "100 K": 30, "200 K": 12, "298 K": -16, "600 K": -145, "1000 K": -376}, "vibrational_entropy_J_per_K_mol_atoms": {"50 K": 2.9, "100 K": 10.2, "200 K": 23.0, "298 K": 32.0, "600 K": 48.8, "1000 K": 61.4}, "isochoric_heat_capacity_J_per_K_mol_atoms": {"50 K": 6.4, "100 K": 14.9, "200 K": 21.4, "298 K": 23.2, "600 K": 24.5, "1000 K": 24.8}, "isochoric_specific_heat_at_298_K_J_per_g_K": 0.506, "mean_on_site_force_constant_N_per_m": {"Sr": 59, "Ca": 91, "P": 92}, "rms_displacement_along_one_axis_at_298_K_Å": {"Sr": 0.108, "Ca": 0.104, "P": 0.1}, "rms_displacement_along_one_axis_at_0_K_Å": {"Sr": 0.046, "Ca": 0.053, "P": 0.055}, "rms_displacement_by_axis_at_298_K_Å": {"Sr": {"c": 0.102, "perpendicular to c": 0.111}, "Ca": {"c": 0.111, "perpendicular to c": 0.1}, "P": {"c": 0.106, "perpendicular to c": 0.096}}}, "ground_state": {"method": "r²SCAN+rVV10", "program": "dft", "energy_above_hull_meV_per_atom": 0, "magnetic_order": "none"}, "notes_on_the_results": {"notes": ["The zone's boundary is listed only where a wave doubles the cell. The softest mode there has 79% of its kinetic energy on Sr and 11% on P, and moves the atoms mostly perpendicular to c. Sr moves furthest.", "The spectrum has no gap wider than 6 cm⁻¹."]}, "run_times": {"this_property": ["r²SCAN+rVV10 single point, 7 runs (5 atoms, 288 k-points): 8 to 25 s each on 4 vCPUs (AMD EPYC), summing to 2.2 min.", "r²SCAN+rVV10 single point, 34 runs: from 12 s (10 atoms, 144 k-points) to 36 s (20 atoms, 72 k-points) on 16 vCPUs (AMD EPYC), summing to 12 min.", "r²SCAN DFPT permittivity and Born charges with their ground state (5 atoms, 144 k-points, further k-points of its own for the field's response): 12 s on 4 vCPUs (AMD EPYC).", "phonopy, phonon spectrum and thermal properties from given force constants (5 atoms): 2 s on 4 vCPUs (AMD EPYC).", "phonopy, phonon density of states from given force constants (5 atoms): 2 s on 4 vCPUs (AMD EPYC).", "phonopy, phonon dispersion from given force constants (5 atoms): 2 s on 4 vCPUs (AMD EPYC).", "Together these used 3.4 vCPU-hours."]}}